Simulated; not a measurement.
{"material": "amorphous SiO₂/largely crystalline HfO₂ with an oxide layer of 50% Ta and 50% Y, at 3.6×10¹⁴ cations/cm²", "family": "thinner and thicker dipole layers between amorphous silica and largely crystalline hafnia", "design": {"dopant": "Y", "codopant": "Ta", "share": 50, "cations": 4}, "added_cations_1e14_per_cm2": {"Ta": 1.81, "Y": 1.81}, "method": "Learned potentials made this structure. NEP89 quenched the two films, and PET-MAD relaxed them, and then, with every mass set to 25 u, melted the middle of the stack at 5000 K, held it at 3200 K for 4.5 ps, cooled it to 1400 K in 9 ps and then to 100 K, and relaxed it. r²SCAN at 500 eV (PAW, Γ point, dipole correction) then relaxed it for up to 12 steps, towards 0.12 eV/Å. Atoms tagged 0 stayed where the potentials put them, and those tagged 2 moved as one body. The undoped stacks' and crystalline oxides' values were calculated beforehand in the DFT code, with the same PAW files. A threshold shift is the vacuum step of a blank, which is the same stack with a layer of HfO₂, less this stack's. The blank's layer has as many cations as this one. What HSE06 adds to the blank is taken from a blank with eight. No cell was tested for whether bonds still join the silica to the hafnia.", "check_against_measurements": "At this dose the method failed its check. With La, Al and Y, mean shifts from the blank were 0.165 V off, where predicting no shift gives 0.166, though the three came out in the measured order. From the stack with no layer, which wasn't the check's zero, they were 0.05 V off. The measured values were interpolated or scaled from other doses, and the other elements and quantities are unchecked at this one. Measured with Ta alone, in other stacks: about +0.1 V from a cap of unknown dose (Sato et al., VLSI Symposium 2008). Measured with Y alone, in other stacks: −0.14 V for 0.1 nm of its oxide, and −0.22 V for 0.7 nm (Zheng et al., IEEE Transactions on Electron Devices, 2022).", "limits": "There is no silicon channel, gate metal or fixed charge, and the layer was put at the interface by hand. The potentials have no explicit long-range electrostatics. PET-MAD's energies favour large dipoles more than r²SCAN's do, so it probably exaggerates differences between layers. The slab's free faces can set its gap. The melt's height is fixed by an assumed volume for each oxide, which the added thickness mostly repeats.", "note": "This is one small glass. Its step scatters from glass to glass by 0.6 to 1.2 V, depending on the layer, so only the mean of many is a prediction. A state's shares are as the DFT code divides it among the atoms, and another division would give other shares.", "zero_of_the_shifts": "The blank only adds HfO₂ to HfO₂, which should shift nothing, yet its vacuum step lies 0.21 ± 0.05 V from that of the stack with no layer, for an unknown cause. So the zero of these shifts is unsure by about that much, and those from the blank were mostly more negative than the measured ones. This layer's mean shift is negative from the blank and positive from the stack with no layer, so the calculation doesn't show which way it moves a threshold.", "threshold_shift_of_all_cells_V": {"mean": -0.13, "standard_error": 0.082, "cells": 127, "mean_from_the_stack_with_no_layer": 0.084}, "r2SCAN": {"vacuum_step_hafnia_less_silica_eV": -1.557, "slab_gap_eV": 3.899, "highest_filled_state_shares": {"O": 0.95, "Si": 0.02, "Hf": 0.03, "Y": 0.01, "Ta": 0.0}, "lowest_empty_state_shares": {"O": 0.37, "Si": 0.0, "Hf": 0.62, "Y": 0.0, "Ta": 0.01}, "threshold_shift_V": 1.043, "largest_force_left_eV_per_angstrom": 0.077, "dopants": {"Ta": {"effective_coordination_number": 4.94, "oxygen_bond_angstrom": 1.919, "share_of_its_oxygens_on_Si": 0.5, "share_of_its_oxygens_on_Hf": 0.5}, "Y": {"effective_coordination_number": 5.22, "oxygen_bond_angstrom": 2.253, "share_of_its_oxygens_on_Si": 0.44, "share_of_its_oxygens_on_Hf": 0.78}}, "Si_O_Si_bridges": 40, "oxygens_on_one_Si": 16, "O_O_bonds": 0}, "structure_from_the_learned_potentials": {"cell_angstrom": [10.5, 10.5, 28.0], "elements": "O O O Si O O Si O O Si Si Si O O Si Si O Si O Si O Si Si Si O O Si O Si O O O Si Si O O Si O O Si O O Si O O O O O O O O O O Si O Si Si O O Si O O O O O O O O Si O O O O Hf Hf O O O O O O O O Hf Hf O O Hf O O O Hf O O O O Hf Hf O O O O Hf O Hf O O O Hf O Hf Hf O O O O O Hf Hf Hf O O O Hf Hf O O Hf O Hf O O O Hf O Hf O O O O Hf O Hf O O O O O Y O O Ta Ta Y O O", "tags": "011011110011110001000010000011011101011110111101000011001110011110001010212112212221211212111111112222111222212212111221122122111222221121122211111111111111", "positions_angstrom": [[9.99, 1.163, 5.244], [8.289, 4.463, 10.213], [2.683, 10.123, 12.925], [6.334, 0.602, 7.034], [0.015, 8.532, 9.203], [10.123, 5.181, 11.818], [9.899, 4.552, 10.387], [1.473, 7.666, 11.29], [8.33, 4.993, 7.737], [7.31, 4.896, 9.001], [9.654, 2.091, 9.005], [4.247, 8.509, 9.638], [5.506, 5.103, 11.718], [10.381, 3.006, 10.116], [10.016, 8.405, 7.625], [2.273, 7.023, 6.854], [2.165, 5.665, 5.956], [5.955, 6.493, 11.006], [5.89, 4.426, 8.32], [10.462, 2.546, 6.033], [2.137, 4.033, 8.026], [7.879, 7.685, 5.811], [2.503, 6.517, 11.881], [8.198, 4.75, 6.12], [9.816, 9.944, 7.124], [5.176, 10.099, 6.482], [4.969, 8.501, 6.704], [7.59, 0.715, 6.016], [8.647, 0.808, 16.495], [6.772, 6.303, 9.636], [8.616, 7.689, 7.248], [2.174, 2.138, 19.266], [0.41, 1.937, 13.751], [1.286, 8.853, 10.174], [2.608, 6.528, 8.379], [8.033, 2.439, 8.698], [9.007, 10.452, 5.799], [1.461, 1.971, 12.489], [2.589, 5.373, 10.661], [7.551, 1.066, 9.503], [3.659, 1.276, 11.171], [3.49, 7.952, 6.26], [5.593, 4.523, 13.261], [3.56, 7.487, 12.802], [9.138, 0.713, 9.805], [6.454, 1.321, 10.68], [8.546, 9.016, 5.047], [9.945, 3.255, 13.745], [6.987, 0.029, 8.399], [0.841, 7.789, 6.903], [8.214, 6.169, 5.277], [1.482, 3.083, 5.673], [4.537, 7.226, 10.578], [5.122, 0.538, 11.218], [6.249, 7.796, 5.966], [5.566, 3.624, 6.921], [1.94, 5.259, 9.144], [6.854, 7.378, 12.028], [1.238, 10.362, 10.825], [2.477, 4.132, 6.441], [10.492, 2.224, 7.616], [7.236, 0.106, 16.986], [5.006, 9.75, 10.29], [2.709, 8.909, 9.384], [1.945, 5.659, 13.168], [5.664, 2.043, 7.234], [4.088, 3.887, 6.293], [4.992, 8.235, 8.293], [2.238, 0.714, 11.805], [6.736, 4.058, 5.873], [0.32, 5.397, 9.325], [9.41, 3.754, 5.69], [3.481, 0.334, 20.939], [6.523, 0.485, 18.843], [2.069, 5.591, 21.424], [10.272, 0.414, 13.646], [1.125, 8.634, 15.239], [8.689, 2.092, 22.903], [8.691, 9.088, 22.905], [4.344, 7.885, 17.121], [0.954, 0.341, 21.139], [6.205, 3.842, 21.139], [0.632, 9.092, 22.951], [10.425, 5.782, 13.632], [9.985, 0.34, 22.531], [0.707, 5.288, 15.526], [9.844, 10.23, 16.303], [2.07, 9.091, 21.424], [6.771, 3.407, 13.371], [8.69, 5.592, 22.906], [7.342, 2.207, 19.344], [8.417, 3.71, 18.501], [3.854, 9.658, 15.308], [5.34, 10.418, 12.713], [7.625, 5.501, 19.26], [9.238, 1.774, 17.652], [3.561, 7.015, 18.808], [5.923, 8.904, 16.415], [8.733, 7.335, 20.946], [3.44, 9.089, 22.897], [8.733, 0.336, 20.948], [0.631, 2.092, 22.952], [2.499, 8.945, 16.623], [2.686, 9.016, 19.164], [0.806, 5.609, 17.512], [6.206, 0.343, 21.138], [3.48, 3.838, 20.941], [0.952, 3.841, 21.136], [4.733, 7.341, 22.526], [9.876, 6.888, 17.921], [7.321, 9.092, 21.431], [2.068, 2.092, 21.423], [4.963, 10.117, 17.967], [5.879, 2.091, 22.952], [2.57, 3.86, 17.101], [2.138, 0.311, 17.275], [7.782, 3.948, 16.687], [4.732, 0.34, 22.524], [9.985, 3.84, 22.53], [8.12, 3.546, 14.747], [8.306, 1.595, 15.159], [0.954, 7.34, 21.138], [6.206, 7.342, 21.14], [3.688, 3.774, 18.828], [4.733, 3.841, 22.525], [5.88, 5.591, 22.953], [9.82, 7.687, 13.448], [7.403, 7.172, 13.898], [4.743, 5.417, 18.713], [7.32, 2.092, 21.43], [3.438, 2.089, 22.894], [3.44, 5.592, 22.895], [0.633, 5.59, 22.95], [9.985, 7.34, 22.53], [2.101, 7.112, 17.358], [8.17, 7.312, 18.701], [3.482, 7.337, 20.939], [4.772, 2.001, 18.815], [7.33, 9.162, 19.333], [8.73, 3.839, 20.948], [7.32, 5.592, 21.432], [5.879, 9.093, 22.952], [3.342, 0.464, 18.869], [1.3, 2.187, 15.107], [4.238, 3.84, 13.754], [10.382, 3.982, 18.253], [2.187, 5.487, 19.275], [8.143, 8.874, 14.885], [0.91, 2.149, 17.344], [7.096, 7.537, 17.076], [5.748, 8.332, 14.483], [4.2, 9.121, 13.528], [9.975, 9.291, 14.575], [2.52, 4.08, 14.838], [8.584, 5.552, 14.385], [6.011, 5.76, 14.227]]}, "structure_after_r2SCAN": {"cell_angstrom": [10.5, 10.5, 28.0], "elements": "O O O Si O O Si O O Si Si Si O O Si Si O Si O Si O Si Si Si O O Si O Si O O O Si Si O O Si O O Si O O Si O O O O O O O O O O Si O Si Si O O Si O O O O O O O O Si O O O O Hf Hf O O O O O O O O Hf Hf O O Hf O O O Hf O O O O Hf Hf O O O O Hf O Hf O O O Hf O Hf Hf O O O O O Hf Hf Hf O O O Hf Hf O O Hf O Hf O O O Hf O Hf O O O O Hf O Hf O O O O O Y O O Ta Ta Y O O", "tags": "011011110011110001000010000011011101011110111101000011001110011110001010212112212221211212111111112222111222212212111221122122111222221121122211111111111111", "positions_angstrom": [[9.99, 1.163, 5.244], [8.282, 4.43, 10.207], [2.635, 10.08, 12.941], [6.334, 0.602, 7.034], [-0.005, 8.522, 9.203], [10.106, 5.062, 11.842], [9.89, 4.504, 10.382], [1.334, 7.652, 11.347], [8.33, 4.993, 7.737], [7.31, 4.896, 9.001], [9.642, 2.061, 8.997], [4.248, 8.491, 9.647], [5.494, 5.034, 11.688], [10.384, 2.97, 10.102], [10.016, 8.405, 7.625], [2.273, 7.023, 6.854], [2.165, 5.665, 5.956], [5.955, 6.447, 11.022], [5.89, 4.426, 8.32], [10.462, 2.546, 6.033], [2.137, 4.033, 8.026], [7.879, 7.685, 5.811], [2.336, 6.48, 11.94], [8.198, 4.75, 6.12], [9.816, 9.944, 7.124], [5.176, 10.099, 6.482], [4.969, 8.501, 6.704], [7.59, 0.715, 6.016], [8.438, 0.6, 16.51], [6.794, 6.294, 9.657], [8.616, 7.689, 7.248], [1.935, 1.889, 19.287], [0.262, 1.789, 13.735], [1.246, 8.825, 10.202], [2.608, 6.528, 8.379], [8.023, 2.416, 8.703], [9.007, 10.452, 5.799], [1.37, 1.898, 12.524], [2.534, 5.398, 10.686], [7.543, 1.047, 9.521], [3.633, 1.274, 11.238], [3.49, 7.952, 6.26], [5.433, 4.45, 13.232], [3.459, 7.412, 12.79], [9.132, 0.688, 9.809], [6.448, 1.28, 10.713], [8.546, 9.016, 5.047], [9.747, 3.062, 13.73], [6.987, 0.029, 8.399], [0.841, 7.789, 6.903], [8.214, 6.169, 5.277], [1.482, 3.083, 5.673], [4.59, 7.247, 10.604], [5.094, 0.512, 11.246], [6.249, 7.796, 5.966], [5.566, 3.624, 6.921], [1.924, 5.262, 9.146], [6.843, 7.283, 12.093], [1.224, 10.349, 10.82], [2.477, 4.132, 6.441], [10.492, 2.224, 7.616], [7.058, -0.136, 17.044], [4.951, 9.792, 10.241], [2.686, 8.827, 9.451], [1.791, 5.637, 13.236], [5.664, 2.043, 7.234], [4.088, 3.887, 6.293], [4.992, 8.235, 8.293], [2.205, 0.684, 11.827], [6.736, 4.058, 5.873], [0.302, 5.383, 9.336], [9.41, 3.754, 5.69], [3.247, 0.08, 20.969], [6.292, 0.244, 18.881], [1.835, 5.337, 21.454], [10.137, 0.27, 13.603], [0.947, 8.435, 15.213], [8.455, 1.838, 22.934], [8.457, 8.834, 22.935], [4.13, 7.644, 17.142], [0.72, 0.087, 21.169], [5.971, 3.588, 21.169], [0.398, 8.838, 22.981], [10.263, 5.642, 13.676], [9.751, 0.086, 22.561], [0.536, 5.08, 15.547], [9.72, 10.115, 16.293], [1.836, 8.837, 21.454], [6.543, 3.269, 13.425], [8.456, 5.338, 22.936], [7.117, 1.964, 19.365], [8.206, 3.464, 18.514], [3.694, 9.463, 15.319], [5.289, 10.312, 12.713], [7.393, 5.25, 19.286], [9.017, 1.561, 17.679], [3.31, 6.788, 18.83], [5.704, 8.683, 16.461], [8.499, 7.081, 20.976], [3.206, 8.835, 22.927], [8.499, 0.082, 20.978], [0.397, 1.838, 22.982], [2.314, 8.72, 16.602], [2.464, 8.779, 19.222], [0.592, 5.379, 17.537], [5.972, 0.089, 21.168], [3.246, 3.584, 20.971], [0.718, 3.587, 21.166], [4.499, 7.087, 22.556], [9.646, 6.636, 17.966], [7.087, 8.838, 21.462], [1.834, 1.838, 21.453], [4.734, 9.895, 17.99], [5.645, 1.837, 22.982], [2.36, 3.626, 17.121], [1.943, 0.063, 17.28], [7.579, 3.74, 16.705], [4.498, 0.086, 22.554], [9.751, 3.586, 22.56], [7.936, 3.356, 14.757], [8.07, 1.396, 15.185], [0.72, 7.086, 21.168], [5.972, 7.088, 21.17], [3.455, 3.533, 18.857], [4.499, 3.587, 22.555], [5.646, 5.337, 22.983], [9.592, 7.519, 13.481], [7.302, 7.036, 13.971], [4.487, 5.183, 18.741], [7.086, 1.838, 21.46], [3.204, 1.835, 22.924], [3.206, 5.338, 22.926], [0.399, 5.336, 22.98], [9.751, 7.086, 22.56], [1.863, 6.912, 17.382], [7.927, 7.053, 18.72], [3.248, 7.083, 20.969], [4.538, 1.76, 18.862], [7.075, 8.895, 19.362], [8.496, 3.585, 20.978], [7.086, 5.338, 21.462], [5.645, 8.839, 22.982], [3.108, 0.223, 18.9], [1.119, 2.027, 15.112], [4.022, 3.828, 13.647], [10.168, 3.746, 18.248], [1.943, 5.252, 19.296], [8.018, 8.763, 14.945], [0.696, 1.902, 17.328], [6.902, 7.305, 17.06], [5.64, 8.228, 14.505], [4.122, 9.025, 13.524], [9.821, 9.162, 14.565], [2.368, 3.92, 14.855], [8.426, 5.357, 14.423], [5.85, 5.668, 14.216]]}, "run_times": ["melt and quench of 2 cells with the learned potential PET-MAD, 64 runs (156 atoms): 2,221 to 5,518 s each on 4 vCPUs (AMD EPYC, Intel Xeon).", "r²SCAN relaxation, 127 runs (156 atoms): 96 to 543 s each on 16 vCPUs (AMD EPYC, Intel Xeon).", "HSE06 single point, 4 runs (156 atoms): 345 to 803 s each on 16 vCPUs (AMD EPYC, Intel Xeon)."]}